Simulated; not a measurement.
{"formula": "K3PbMn2Cl9", "space_group": "P-3m1", "property": "magnetic ground state among collinear orders", "method": {"name": "r²SCAN+U+rVV10 (U = 1.7 eV on Mn)", "program": "dft", "known_error": "On oxides and halides with a U in our tests, it told rightly whether a magnet has a net moment or is an antiferromagnet in 158 of 184, missed measured ordered moments by 0.3 μB on average, and gave an order to 10 of 11 that really have none. Its competing phases and elements may have used any of our builds. Put on one zero, their energies agreed within 0.13 meV per atom in nine of ten, but about one magnetic run in fifty ended in another state."}, "notes": ["The moments are spins alone, and a site's is that within a sphere whose radius is about 0.4 of its atom's shortest bond.", "The values with spin–orbit coupling rest on a further run, with no atom moved and the spins started along c. All the others leave it out.", "In our tests on five chlorides and bromides, the gap in r²SCAN with a U was up to 1.5 eV too narrow.", "With spin–orbit coupling a gap in r²SCAN+U+rVV10 is usually too narrow, so it needn't be nearer the real one than the gap without."], "caution": "Some of these results are doubtful; see the notes after them.", "values": {"magnetic_order": "antiferromagnetic", "kind_of_order_is_decided_in_this_method": true, "net_moment_μB_per_formula_unit": 0.0, "site_moments_μB": {"Mn": [4.42, -4.42]}, "with_spin_orbit": {"sizes_of_spin_moments_μB": {"Mn": 4.42}}, "without_it_on_the_same_k_points": {"sizes_of_spin_moments_μB": {"Mn": 4.42}}, "list_of_orders": [{"order": "the ground state's order (spins opposed in all of the Mn–Mn pairs at 5.11 Å and all at 7.70 Å)", "energy_meV_per_magnetic_atom": -18.1}, {"order": "spins opposed in all of the Mn–Mn pairs at 5.11 Å and none at 7.70 Å", "energy_meV_per_magnetic_atom": -16.1}, {"order": "spins opposed in 2/3 of the Mn–Mn pairs at 5.11 Å and 1/3 at 7.70 Å", "energy_meV_per_magnetic_atom": -13.1}, {"order": "spins opposed in 2/3 of the Mn–Mn pairs at 5.11 Å and 2/3 at 7.70 Å", "energy_meV_per_magnetic_atom": -11.2}, {"order": "parallel spins", "energy_meV_per_magnetic_atom": 0}]}, "structure": {"cell": {"a": 7.199, "c": 9.434}, "sites": [["K", "1a", 0, 0, 0], ["K", "2d", "1/3", "2/3", 0.2731], ["Pb", "1b", 0, 0, 0.5], ["Mn", "2d", "1/3", "2/3", 0.8437], ["Cl", "3e", 0.5, 0, 0], ["Cl", "6i", 0.1698, 0.8302, 0.6962]], "relaxed_in": "r²SCAN+U+rVV10 (U = 1.7 eV on Mn)", "starting_structure": "a calculated one from the Alexandria database"}, "ground_state": {"method": "r²SCAN+U+rVV10", "program": "dft", "energy_above_hull_meV_per_atom": 69}, "notes_on_the_results": {"notes": ["By their coarse meshes of k-points, the list's energies can be several meV off.", "Spins are opposed in all of the Mn–Mn pairs at 5.10 Å and in none at 7.20 Å. The spins form alternating (001) layers, 3.0 to 6.5 Å apart. The pairs that Cl bridges at over 140° are Mn–Cl–Mn at 5.10 Å (180°), all opposed.", "This is the lowest state found from eight collinear starts. The list's distances and energies, per Mn, are from rougher runs with fewer k-points, on the structure relaxed from parallel spins. With the two compared states relaxed and with the full k-points, this state lies 18.5 meV per Mn below parallel spins. The list leaves out further states, from −7.9 up."]}}